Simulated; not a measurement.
{"formula": "Zn3Sn2O7", "space_group": "Cmc2_1", "property": "quasiparticle band gap", "method": {"name": "G₀W₀ from r²SCAN with the DFT code's correction for the incomplete basis and the self-energy's off-diagonal terms, without phonons or spin–orbit coupling, but for the values that name the coupling", "program": "The DFT code, with the basis correction and the off-diagonal terms from", "known_error": "In our tests on 8 compounds of Zn, G₀W₀ from r²SCAN with the basis correction and the self-energy's diagonal alone missed 4 measured band gaps by 0.3 eV on average (by 11% in the median) and by 0.6 at worst, and was too wide in 3 and too narrow in 1. It lay from 0.13 eV below to 1.20 eV above the 4 measured optical gaps, which excitons can lower, and differed from them by 18% in the median. Spin–orbit coupling was included in those tests. This record also has the off-diagonal terms, which usually narrow the gaps of Zn's oxides. With them and with spin–orbit coupling, in 3 compounds of Zn, G₀W₀ from r²SCAN missed 3 measured band gaps by 0.2 eV on average (by 9% in the median) and by 0.3 at worst, and was too wide in 2 and too narrow in 1."}, "notes": ["For the gap with spin–orbit coupling, each band edge is moved as the coupling moves it in r²SCAN.", "Excitons absorb light below this gap: by some tens of meV in a covalent semiconductor, by up to several tenths of an eV in an oxide, and by 1 to 4 eV where molecular ions or separate groups, such as NO₂⁻ or VO₄³⁻, hold them.", "Coordinates of k are in the reciprocal axes of the conventional cell."], "caution": "Some of these results are doubtful; see the notes after them.", "values": {"band_gap_eV": 3.47, "gap_type": "direct, or nearly so", "valence_top_at": "Γ", "conduction_bottom_at": "Γ", "least_direct_gap_eV": 3.47, "numerical_error_eV": 0.25, "quasiparticle_weight_at_valence_top": 0.77, "quasiparticle_weight_at_conduction_bottom": 0.83, "gap_between_the_same_states_in_r²SCAN_eV": 1.88, "gap_between_the_same_states_with_bare_exchange_eV": 11.5, "band_gap_with_spin_orbit_eV": 3.47, "least_direct_gap_with_spin_orbit_eV": 3.47}, "structure": {"cell": {"a": 18.785, "b": 5.327, "c": 5.312}, "sites": [["Zn", "4a", 0, 0.2465, 0], ["Zn", "8b", 0.2045, 0.2764, 0.0667], ["Sn", "8b", 0.1038, 0.2473, 0.5294], ["O", "4a", 0, 0.1204, 0.6242], ["O", "8b", 0.0745, 0.4185, 0.2014], ["O", "8b", 0.1358, 0.0826, 0.8558], ["O", "8b", 0.2056, 0.3692, 0.4386]], "relaxed_in": "r²SCAN", "starting_structure": "a calculated one from the Alexandria database"}, "ground_state": {"method": "r²SCAN", "program": "dft", "energy_above_hull_meV_per_atom": 55, "band_gap_eV": 1.88, "band_gap_with_spin_orbit_eV": 1.88, "magnetic_order": "none"}, "notes_on_the_results": {"notes": ["Other k-points, in another valley or along a flat band, lie so near an edge in energy that whether the gap is direct is too close to tell. Taken at face value, the valence band is about as high at a point near k = (0, 0.25, 0) as at Γ.", "On 32 k-points, with the screening and the empty bands cut off at 100 eV, G₀W₀'s gap is an unconverged 3.08 eV between the two states that form the edges with the basis correction, but before the bands mix. Extrapolating the mesh, from 15 and 32 points, changes that by +0.01 eV. The DFT code's own correction for the incomplete basis, taken from two further runs on that finer mesh, one without it and one with it and with the program's own choice of bands and screening cutoff, changes it by +0.46 eV. The self-energy's off-diagonal terms, which let the bands mix, are from one more run on that mesh, and change the gap by −0.08 eV. The numerical error is about ±0.25 eV, mostly from the basis. The basis's share of that error isn't measured for this crystal, but is taken as 40% of the correction, and at least 0.25 eV. That of the mixing isn't estimated, and is left out.", "Where r²SCAN mixes Zn's filled 3d levels into the valence top, the off-diagonal terms can undo part of that and raise the top, though no second code has checked by how much.", "The weights Z, the gaps between the same states and any remark on the bands' order are for the states before they mix.", "The compact d levels of Zn converge very slowly with the basis in GW, so where they form a band edge, the gap rests on the DFT code's correction for that basis, and may be off by a few tenths of an eV. Its accuracy isn't established for Zn, where the error may be larger.", "Spin–orbit coupling changes r²SCAN's gap by under 0.02 eV.", "The quasiparticle equation is linearised, but for the off-diagonal terms' effect, which is the difference between its roots with and without them. The weights Z are from the runs without the basis correction.", "The DFT code gives the quasiparticle levels and their correction for the basis, and our own scripts extrapolate them in k-points and interpolate them onto a denser mesh of k-points."]}, "run_times": {"this_property": ["G₀W₀@r²SCAN quasiparticle energies with their ground state (24 atoms, 15 k-points, 710 bands, 100 eV screening cutoff): 84 s on 4 vCPUs (AMD EPYC).", "G₀W₀@r²SCAN quasiparticle energies with their ground state (24 atoms, 32 k-points, 710 bands, 100 eV screening cutoff): 63 s on 16 vCPUs (AMD EPYC).", "r²SCAN single point with band energies (24 atoms, 36 k-points, bands at 10 k-points): 19 s on 4 vCPUs (AMD EPYC).", "G₀W₀@r²SCAN quasiparticle energies without the basis correction, with their ground state (24 atoms, 32 k-points, 710 bands, 100 eV screening cutoff): 3.9 min on 4 vCPUs (Intel Xeon).", "G₀W₀@r²SCAN quasiparticle energies with the basis correction, with their ground state (24 atoms, 32 k-points, 472 bands, 100 eV screening cutoff): 4.4 min on 4 vCPUs (Intel Xeon).", "G₀W₀@r²SCAN quasiparticle energies with the basis correction and off-diagonal terms, with their ground state (24 atoms, 32 k-points, 472 bands, 100 eV screening cutoff): 12 min on 4 vCPUs (Intel Xeon).", "r²SCAN+SOC single point with band energies (24 atoms, 36 k-points, with a search for the band edges over many further k-points): 27 s on 16 vCPUs (AMD EPYC).", "Together these used 1.8 vCPU-hours."]}}